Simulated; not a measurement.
{"formula": "ZnIn2Te3Se", "space_group": "P1", "property": "surface energy and band edges", "of": {"face": "(0 1 1)", "terminations": ["Se, with Zn at 0.67 Å beneath it as cut", "Te, with In at 0.79 Å beneath it as cut"]}, "method": {"name": "r²SCAN+rVV10 on a slab", "program": "dft"}, "notes": ["The cut breaks 2.4 In–Se (2.63 Å) and 2.4 Zn–Te (2.65 Å) bonds per nm², for the two new faces together.", "The slab's two sides differ, so its energy and stress are their means, and any pair of numbers is in the order of the terminations.", "The slab is bare and stoichiometric. A learned potential (PET-OMat) chose its cut.", "The values leave out spin–orbit coupling.", "The remaining notes are on the crystal's structure and ground state.", "The gap in r²SCAN+rVV10 is typically 20 to 30% too narrow, by our tests.", "With spin–orbit coupling a gap in r²SCAN+rVV10 is usually too narrow, so it needn't be nearer the real one than the gap without."], "caution": "Some of these results are doubtful; see the notes after them.", "values": {"mean_surface_energy_J_per_m2": null, "ionisation_energy_eV": null, "electron_affinity_eV": null}, "structure": {"cell": {"a": 6.047, "b": 6.06, "c": 7.409, "alpha": 65.96, "beta": 65.98, "gamma": 89.43}, "sites": [["Zn", "1a", 0, 0, 0], ["In", "1a", 0.2355, 0.7572, 0.4841], ["In", "1a", 0.4818, 0.5195, 0.9975], ["Te", "1a", 0.393, 0.3567, 0.7263], ["Te", "1a", 0.6425, 0.1416, 0.2621], ["Te", "1a", 0.8585, 0.9348, 0.7283], ["Se", "1a", 0.0877, 0.6283, 0.247]], "relaxed_in": "r²SCAN+rVV10", "starting_structure": "a calculated one from the Open Quantum Materials Database", "slab": {"atoms": 28, "thickness_A": 21.6, "surface_cell": {"a": 6.05, "b": 7.42, "gamma": 113.5}}}, "ground_state": {"method": "r²SCAN+rVV10", "program": "dft", "energy_above_hull_meV_per_atom": 9, "magnetic_order": "none"}, "notes_on_the_results": {"notes": ["As cut, the slab has an electric field inside, from a polar cut or from charge that passes between its sides, and it wasn't relaxed. Another termination of this face needn't have one. Such a field tilts a slab's levels, and makes its energy depend on its thickness. So its figures are unreliable, and none is given as a value."], "on_the_method": {"known_error": "None applies, since it gives no value."}}, "run_times": {"this_property": ["The learned potential PET-OMat, first guess at the structure, which DFT may not use (7 atoms): 9 s on 4 vCPUs (AMD EPYC).", "The learned potential PET-OMat, screening and relaxations of candidate slabs, 6 runs (at most 128 atoms): from 36 s (1 face) to 3.4 min (13 faces) on 16 vCPUs, summing to 7.4 min.", "r²SCAN+rVV10 single point, 31 runs: from 16 s (14 atoms, 32 k-points) to 6.9 min (56 atoms, 45 k-points, cell with vacuum) on 16 vCPUs, summing to 47 min.", "r²SCAN+rVV10 single point, 6 runs (7 atoms): from 10 s to 24 s (both of those: 60 k-points) on 4 vCPUs (Intel Xeon), summing to 98 s.", "r²SCAN+rVV10 relaxation in a fixed cell, 2 runs (6 k-points, cell with vacuum): 2.0 min (42 atoms, 7 steps) and 2.5 min (56 atoms, 8 steps) on 16 vCPUs (Intel Xeon).", "r²SCAN+rVV10 single point with band energies (56 atoms, 8 k-points, bands at 17 k-points, cell with vacuum): 3.3 min on 16 vCPUs (Intel Xeon).", "r²SCAN+rVV10 single point with band energies, 2 runs (7 atoms, bands at 1 k-point): 8 s (36 k-points) and 22 s (100 k-points) on 4 vCPUs (Intel Xeon).", "HSE06 single point with band energies (7 atoms, 100 k-points, bands at 3 k-points): 33 s on 32 vCPUs (AMD EPYC).", "HSE06 single point (42 atoms, 2 k-points, cell with vacuum): 71 s on 16 vCPUs (Intel Xeon).", "Together these used 17 vCPU-hours.", "These runs were for 10 cuts of its faces together."]}}